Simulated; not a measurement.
{"formula": "SrAu2SnS4", "space_group": "I222", "property": "lattice thermal conductivity", "of": {"temperature_K": 300}, "method": {"name": "harmonic phonons by finite displacements in r²SCAN+rVV10", "program": "Our DFT code for the forces and phonopy 4.13 for the interpolation, with our own scripts for the force constants and sums", "known_error": "In our tests of r²SCAN, 11 of 136 crystals with a measured structure had an imaginary mode, and in 7 crystals whose lowest mode was at 20i to 73i cm⁻¹, VASP's lay within 9 cm⁻¹ of it."}, "notes": ["Wavevectors q are in the reciprocal axes of the conventional cell.", "The values leave out spin–orbit coupling."], "caution": "Some of these results are doubtful; see the notes after them.", "values": {"conductivity_W_per_m_K": null}, "structure": {"cell": {"a": 6.514, "b": 7.61, "c": 8.038}, "sites": [["Sr", "2a", 0, 0, 0], ["Au", "4h", 0.5, 0.3048, 0], ["Sn", "2d", 0, 0.5, 0], ["S", "8k", 0.212, 0.3086, 0.83]], "relaxed_in": "r²SCAN+rVV10", "starting_structure": "a calculated one, made by putting other elements into a structure from the Materials Project or the Crystallography Open Database and relaxing it with the learned potential PET-OMat"}, "ground_state": {"method": "r²SCAN+rVV10", "program": "our DFT code", "energy_above_hull_meV_per_atom": 57, "magnetic_order": "none"}, "notes_on_the_results": {"notes": ["No conductivity was calculated, since the Boltzmann equation needs every phonon to be real.", "There are imaginary modes at 2 of the 5 wavevectors that were calculated. The lowest calculated mode is 30i cm⁻¹ at the zone-boundary point q = (0, 0, 1). It has 79% of its kinetic energy on Sr and 18% on S, and moves the atoms mostly along c. Sr moves furthest. So the crystal would distort at 0 K, unless zero-point motion prevents it. Heat can make such a structure stable, which harmonic phonons can't show.", "The remaining notes are on the crystal's structure and ground state.", "At its size, the gap in r²SCAN+rVV10 is typically 20 to 40% too narrow, by our tests, and can be under half the real one."]}, "run_times": {"this_property": ["Our DFT code, r²SCAN+rVV10 single point, 15 runs (8 atoms, 128 k-points): 17 to 29 s each on 4 vCPUs (AMD EPYC), summing to 6.6 min.", "Our DFT code, r²SCAN+rVV10 single point, 43 runs (16 atoms, 64 k-points): 10 to 23 s each on 16 vCPUs, summing to 11 min.", "Our DFT code, r²SCAN DFPT permittivity and Born charges with their ground state (8 atoms, 72 k-points, further k-points of its own for the field's response): 18 s on 16 vCPUs (AMD EPYC).", "phonopy, phonon spectrum and thermal properties from given force constants (8 atoms): 3 s on 4 vCPUs (AMD EPYC).", "phonopy, phonon density of states from given force constants (8 atoms): 2 s on 4 vCPUs (AMD EPYC).", "Together these used 3.5 vCPU-hours."]}}